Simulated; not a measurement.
{"formula": "Cs2Ca3(SO4)4", "space_group": "P2_1/c", "property": "surface energy and band edges", "of": {"face": "(1 0 0)", "termination": "O, with SO2 at 1.36 Å beneath it as cut"}, "method": {"name": "r²SCAN on a slab, with HSE06 for the band edges that are marked so", "program": "dft", "known_error": "In our tests on ten faces, ionisation energies were on average 0.4 eV off in HSE06 and 0.8 in r²SCAN, and up to 1.1 and 1.7 too low (MgO), and seven faces' affinities 0.3 and 0.4 eV off on average, and up to 0.9 and 1.2; the surface energy is untested."}, "notes": ["The band edges are the crystal's own, and leave out the face's states in the gap.", "The cut isn't flat, but goes round some atoms.", "The cut breaks 12.9 Cs–O (3.04 to 3.26 Å) and 4.3 Ca–O (2.32 Å) bonds per nm², for the two new faces together.", "The slab is bare and stoichiometric. A learned potential (PET-OMat) chose its cut and starting positions, from which r²SCAN relaxed it, with its middle held. A reconstruction may have been missed.", "The remaining notes are on the crystal's structure and ground state.", "The gap in r²SCAN is typically 20 to 30% too narrow, by our tests."], "caution": "Some of these results are doubtful; see the notes after them.", "structure": {"cell": {"a": 9.939, "b": 9.372, "c": 9.903, "beta": 118.91}, "sites": [["Cs", "4e", 0.3377, 0.1671, 0.4394], ["Ca", "2a", 0, 0, 0], ["Ca", "4e", 0.2444, 0.6283, 0.2422], ["S", "4e", 0.0253, 0.6633, 0.8295], ["S", "4e", 0.393, 0.5603, 0.6467], ["O", "4e", 0.0086, 0.683, 0.3533], ["O", "4e", 0.0771, 0.6574, 0.7108], ["O", "4e", 0.124, 0.0906, 0.7301], ["O", "4e", 0.1408, 0.5968, 0.9736], ["O", "4e", 0.2661, 0.0447, 0.1006], ["O", "4e", 0.3783, 0.6725, 0.7436], ["O", "4e", 0.3867, 0.6253, 0.5079], ["O", "4e", 0.4579, 0.5116, 0.2592]], "relaxed_in": "r²SCAN", "starting_structure": "a measured one from the Crystallography Open Database", "slab": {"atoms": 150, "thickness_A": 26.1, "surface_cell": {"a": 9.37, "b": 9.9, "gamma": 90.0}}}, "values": {"surface_energy_J_per_m2": 0.38, "ionisation_energy_eV": 7.6, "electron_affinity_eV": 1.49, "ionisation_energy_hse06_eV": 8.49, "electron_affinity_hse06_eV": 1.27, "gap_at_face_eV": 5.25, "filled_surface_states_above_valence_top_eV": 0.63, "empty_surface_states_below_conduction_bottom_eV": 0.23, "tensile_surface_stress_averaged_over_directions_N_per_m": 0.7, "outer_atoms_move_out_from_slab_middle_A": {"O": -0.15}}, "ground_state": {"method": "r²SCAN", "program": "dft", "energy_above_hull_meV_per_atom": 12, "magnetic_order": "none"}, "notes_on_the_results": {"notes": ["The gap is wider than any in our tests, so the band edges may be off by more than in those."]}, "run_times": {"this_property": ["The learned potential PET-OMat, first guess at the structure, which DFT may not use (50 atoms): 13 s on 4 vCPUs (AMD EPYC).", "The learned potential PET-OMat, screening and relaxations of candidate slabs, 4 runs: from 3.8 min (at most 128 atoms, 1 face) to 28 min (at most 200 atoms, 9 faces) on 16 vCPUs, summing to 49 min.", "r²SCAN relaxation in a fixed cell, 5 runs (4 k-points, cell with vacuum): from 1.7 min (100 atoms, 8 steps) to 3.8 min (150 atoms, 11 steps) on 16 vCPUs (Intel Xeon), summing to 14 min.", "r²SCAN single point, 10 runs: from 8 s (50 atoms, 18 k-points) to 3.2 min (150 atoms, 6 k-points, cell with vacuum) on 16 vCPUs (Intel Xeon), summing to 12 min.", "r²SCAN single point with band energies, 3 runs: from 15 s (50 atoms, 12 k-points, bands at 1 k-point) to 4.6 min (150 atoms, 6 k-points, bands at 14 k-points, cell with vacuum) on 16 vCPUs (Intel Xeon), summing to 8.4 min.", "r²SCAN single point with band energies (50 atoms, 8 k-points, bands at 1 k-point): 23 s on 4 vCPUs (Intel Xeon).", "HSE06 single point with band energies (50 atoms, 8 k-points, bands at 2 k-points): 52 s on 32 vCPUs (Intel Xeon).", "HSE06 single point (100 atoms, 4 k-points, cell with vacuum): 3.6 min on 16 vCPUs (Intel Xeon).", "Together these used 24 vCPU-hours.", "These runs were for 3 cuts of its faces together."]}}